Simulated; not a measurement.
{"formula": "Na4Pu3HfS8", "space_group": "R-3m", "property": "electric field gradients and quadrupole couplings", "method": {"name": "r²SCAN", "program": "dft", "known_error": "In our tests on 74 crystals, none a known magnet or with a U, 83 quadrupole couplings lay typically 10% from the measured ones, but small ones can be far off, and in four salts with nearly degenerate d orbitals Fe's Mössbauer splittings were mostly 1.6 to 3 times too large."}, "notes": ["The gradients are for atoms at rest. Vzz is the tensor's principal value of largest size. A coupling is the size of eQVzz/h, for the isotope's tabulated quadrupole moment Q (Stone, IAEA, INDC(NDS)-0833, 2021). A site's number counts its element's sites in the structure's order.", "Spin–orbit coupling is left out, which can move the gradients at and beside Pu and Hf. In our tests it moved some heavy elements' by next to nothing, and Bi's in Bi₂Se₃ by over half.", "The gradients are those of the magnetic state, whose order, uneven filling of the orbitals or slight distortion can give a site a gradient or an asymmetry that the structure's symmetry forbids. Where it makes a site's atoms differ, the largest is given. An NQR line leaves out the hyperfine field of that order, which would split it.", "The remaining notes are on the crystal's structure and ground state.", "A partly filled 5f shell has several states in r²SCAN, and a calculation can end in one that is up to 0.1 eV per atom above the lowest, with another gap and another ranking of the magnetic orders. In our tests, r²SCAN's volumes for metals with moments on plutonium ran from 6% too small to 10% too large.", "The ground state's moments on plutonium are the spins alone, without the orbital moments that spin–orbit coupling brings. The real moments on plutonium, and their order, may be quite different, and in many such metals they vanish.", "DFT can miss strong correlation in the 5f bands of plutonium, so the real states at the Fermi level may be quite different.", "r²SCAN can give a metal moments that are too large, or that the real one lacks, and can choose the wrong order."], "caution": "Some of these results are doubtful; see the notes after them.", "values": {"sites": {"Na1": {"Vzz_1e21_V_per_m2": -0.03}, "Na2": {"Vzz_1e21_V_per_m2": 0.27, "asymmetry": 0.39, "Vzz_axis": "at right angles to c", "isotope": "23Na", "quadrupole_coupling_size_MHz": 0.686, "highest_NQR_line_MHz": 0.352}, "Pu": {"Vzz_1e21_V_per_m2": null}, "Hf": {"Vzz_1e21_V_per_m2": -1.64, "asymmetry": 0.0, "isotope": "177Hf", "quadrupole_coupling_size_MHz": 133, "highest_NQR_line_MHz": 28.6}, "S1": {"Vzz_1e21_V_per_m2": 0.39, "asymmetry": 0.0, "isotope": "33S", "quadrupole_coupling_size_MHz": 0.65, "highest_NQR_line_MHz": 0.325}, "S2": {"Vzz_1e21_V_per_m2": 3.08, "asymmetry": 0.13, "isotope": "33S", "quadrupole_coupling_size_MHz": 5.17, "highest_NQR_line_MHz": 2.59}}}, "structure": {"cell": {"a": 8.009, "c": 19.781}, "sites": [["Na", "3a", 0, 0, 0], ["Na", "9e", 0.5, 0, 0], ["Pu", "9d", 0.5, 0, 0.5], ["Hf", "3b", 0, 0, 0.5], ["S", "6c", 0, 0, 0.246], ["S", "18h", 0.1543, 0.8457, 0.5746]], "relaxed_in": "r²SCAN", "starting_structure": "a calculated one from the Alexandria database"}, "ground_state": {"method": "r²SCAN", "program": "dft", "energy_above_hull_meV_per_atom": 18, "magnetic_order": "ferromagnetic", "kind_of_order_is_decided_in_this_method": false}, "notes_on_the_results": {"notes": ["In 10²¹ V/m², Vzz comes out as +19.4 (asymmetry 0.21) at Pu. That isn't given as a value, since the f shell may be partly filled, and this calculation can't be relied on for which of its orbitals are filled.", "At Hf, S1 and S2, a coarser mesh of k-points may change the gradient by up to a quarter, or by 0.04 × 10²¹ V/m² where it is small.", "At Na1 the asymmetry comes out as 0.00, with Vzz along c, and 23Na's coupling and highest NQR line as 0.086 and 0.043 MHz. Only Vzz is given as a value, and it shows only that the gradient is near zero, since in a metal so small a one may be mostly the k-mesh's noise.", "The remaining notes are on the crystal's structure and ground state.", "The magnetic order is undecided, since the lowest states are too close to rank with confidence.", "Spin–orbit coupling takes the ground state's density of states at the Fermi level from 0.50 to 0.75 per eV per atom. So large a change may come from a sharp peak, and is then unreliable."]}, "run_times": {"this_property": ["r²SCAN single point with electric field gradients, 2 runs (16 atoms, spin-polarised): 61 s (6×6×6 k-mesh) and 2.7 min (8×8×8 k-mesh) on 16 vCPUs (Intel Xeon)."]}}